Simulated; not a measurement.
{"formula": "Zr2Ni6Al", "space_group": "P-3m1", "property": "plasma frequency and Fermi velocity", "method": {"name": "r²SCAN", "program": "The DFT code and BoltzTraP2 26.3.1", "known_error": "In our tests on 28 metals, its plasma frequencies missed the measured ones by 13% in the median and were mostly too high, most of all in the magnets Fe and FeSn, at 1.7 and 2.6 times the measured."}, "notes": ["BoltzTraP2 interpolated the bands from 1286 irreducible k-points. The sums over the Fermi surface are at 300 K, without spin–orbit coupling. The plasma frequency is Drude's, unscreened. All electrons are taken to have one mean free path λ, which isn't calculated. Correlations that make electrons heavier are left out."], "values": {"plasma_frequency_eV": 3.43, "rms_fermi_velocity_1e5_m_per_s": 3.47, "resistivity_times_mean_free_path_1e-16_ohm_m2": 15.6, "lowest_plasma_frequency_eV": 3.18, "highest_plasma_frequency_eV": 3.89, "resistivity_times_mean_free_path_along_best_axis_1e-16_ohm_m2": 13.4, "resistivity_times_mean_free_path_along_worst_axis_1e-16_ohm_m2": 17.0}, "structure": {"cell": {"a": 5.047, "c": 5.428}, "sites": [["Zr", "2d", "1/3", "2/3", 0.1623], ["Ni", "6i", 0.1752, 0.8248, 0.6711], ["Al", "1a", 0, 0, 0]], "relaxed_in": "r²SCAN", "starting_structure": "a calculated one from the Alexandria database"}, "ground_state": {"method": "r²SCAN", "program": "dft", "energy_above_hull_meV_per_atom": 74, "magnetic_order": "none"}, "notes_on_the_results": {"notes": ["The plasma frequency is 3.18 eV in the ab plane and 3.89 along c, with a root mean square of 3.43. On their own k-mesh, these sums have 0.50 states per eV and atom at the Fermi level.", "The resistivity times λ is 17.0 × 10⁻¹⁶ Ω m² in the ab plane and 13.4 along c, with a harmonic mean of 15.6."]}, "run_times": {"this_property": ["r²SCAN single point with band energies (9 atoms, 486 k-points, bands at 88 k-points): 19 s on 4 vCPUs (Intel Xeon).", "r²SCAN single point with band energies, 7 runs (9 atoms, 486 k-points): from 9 s (bands at 320 k-points) to 22 s (bands at 643 k-points) on 16 vCPUs, summing to 96 s.", "BoltzTraP2, band interpolation and Boltzmann transport, 4 runs (9 atoms, 8 bands): from 3 s (88 irreducible k-points) to 12 s (1,286 irreducible k-points) on 4 vCPUs (Intel Xeon), summing to 23 s.", "Together these used 28 vCPU-minutes."]}}